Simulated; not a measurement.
{"formula": "PdAgAu2", "space_group": "Fm-3m", "property": "Mössbauer parameters", "of": {"nucleus": "197Au"}, "method": {"name": "r²SCAN", "program": "dft", "known_error": "In our tests on ten salts, and no alloy, its splittings missed the measured ones by 0.4 mm/s on average, and by as much where they were small."}, "notes": ["The parameters are for atoms at rest. They are calculated with harder PAW data than usual. Velocities are for the γ ray of 77.3 keV.", "The values leave out spin–orbit coupling."], "structure": {"cell": {"a": 6.462}, "sites": [["Pd", "4a", 0, 0, 0], ["Ag", "4b", 0.5, 0.5, 0.5], ["Au", "8c", 0.25, 0.25, 0.25]], "relaxed_in": "r²SCAN", "starting_structure": "a calculated one from the Materials Project"}, "values": {"sites": {"Au": {"isomer_shift_mm_per_s": null, "quadrupole_splitting_mm_per_s": 0}}}, "ground_state": {"method": "r²SCAN", "program": "dft", "energy_above_hull_meV_per_atom": 31, "magnetic_order": "none"}, "notes_on_the_results": {"notes": ["At Au the isomer shift comes out as +0.67 mm/s.", "By Löwdin's projections, Au's d orbitals hold 9.79 electrons. These counts move charge from anions to cations, so they compare only between sites with like neighbours, and to about 0.03 electron.", "The isomer shift is against a source in Pt, from the density at the nucleus by a straight line that is fitted to the measured shifts of 12 sites. It misses those by nearly a fifth of their range, so the shift isn't given as a value.", "The remaining notes are on the crystal's structure and ground state.", "The crystal lies 31 meV per atom above another structure of this formula, one from Alexandria in space group P4/mmm."]}, "run_times": {"this_property": ["r²SCAN single point with electric field gradients, 2 runs (4 atoms, 800 eV cutoff): 26 s (18×18×18 k-mesh) and 61 s (25×25×25 k-mesh) on 4 vCPUs (Intel Xeon).", "r²SCAN single point (4 atoms, 15×15×15 k-mesh): 20 s on 4 vCPUs (Intel Xeon).", "Together these used 7.1 vCPU-minutes."]}}